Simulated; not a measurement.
{"formula": "CaLaTiO4", "space_group": "Aem2", "property": "a calculation that gave no result", "of": {"calculation": "the spins' linear response", "settings": {"transition": "Néel", "functional": "r2SCAN"}}, "method": {"name": "the spins' linear response, for the crystal as relaxed in r²SCAN+U (U = 1.4 eV on Ti)", "program": "dft"}, "notes": ["The remaining notes are on the crystal's structure and ground state.", "r²SCAN+U can choose the wrong magnetic order, or give one to a crystal that really has none.", "A U can give moments to a compound with one d electron that really has none, as it does the metal SrVO₃, and VO₂, whose ions really pair.", "With a U, an order of the d orbitals can distort a crystal far more than it really does."], "caution": "The crystal's structure or ground state is in some doubt; see the notes after the results.", "structure": {"cell": {"a": 5.577, "b": 5.606, "c": 12.089}, "sites": [["Ca", "4c", 0.2267, 0.25, 0], ["La", "4c", 0.2657, 0.25, 0.2859], ["Ti", "4c", 0.2523, 0.25, 0.6361], ["O", "4a", 0, 0, 0.1609], ["O", "4b", 0.5, 0, 0.1214], ["O", "4c", 0.1869, 0.25, 0.4692], ["O", "4c", 0.3046, 0.25, 0.8144]], "relaxed_in": "r²SCAN+U (U = 1.4 eV on Ti)", "starting_structure": "a calculated one from the Alexandria database"}, "ground_state": {"method": "r²SCAN+U", "program": "dft", "energy_above_hull_meV_per_atom": 77, "magnetic_order": "antiferromagnetic"}, "notes_on_the_results": {"notes": ["The calculation in r²SCAN gave no ordering temperature. The response leaves out the U with which the crystal was relaxed. In this calculation its electrons settled in a metallic state, which is probably not their lowest, so there are no values.", "The remaining notes are on the crystal's structure and ground state.", "The crystal's relaxation began in space group I4mm with 7 atoms in the primitive cell, and didn't keep that symmetry.", "The pattern of the opposed spins is in doubt, since the order that was lowest in rougher runs seems to lack a change of structure by which the ground state gained.", "Against the structure on which the magnetic orders were first compared, the lowest one's relaxation strains the crystal by up to 2.9% and shifts atoms by up to 0.34 Å."]}, "run_times": {"this_calculation": ["r²SCAN single point (28 atoms, 45 k-points, spin-polarised, light settings): 32 s on 16 vCPUs (AMD EPYC)."]}}